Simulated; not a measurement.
{"formula": "ScPtAl5", "space_group": "P4/mmm", "property": "optical response and colour of a metal", "method": {"name": "r²SCAN", "program": "dft", "known_error": "In our tests on 21 metals, its reflectance near 633 nm missed the measured one by 4 percentage points in the median, but by 19 to 28 in copper, TiN and AuAl₂, and in an earlier test by 38 in VN."}, "notes": ["The spectrum is that of independent particles, without local fields or spin–orbit coupling. The free electrons' damping isn't calculated, but taken as 0.1 eV. The transitions between bands are smeared by 0.1 eV, and their lifetimes, which would smooth peaks and dips, are left out.", "A reflectance is a flat surface's at normal incidence, and the colour is that of its mirror reflection in daylight. They and ε are means over polarisations. The film is free-standing and has that mean ε, and the sunlight is AM1.5G. The sphere is far smaller than the wavelength, and a value for a range is a mean over photon energy. The dip is the lowest clear local minimum from 390 to 750 nm, and its place is only rough.", "The lowest plasmon is taken as the first energy at which ε₁ rises through zero with an ε₂ under 2, or under 5 if that zero is sharp. The strongest peak of energy loss can lie far higher. Over 8 eV ε₁ often grazes zero, so the plasmon can be many eV wide, and another zero could have counted. Its energy hasn't been tested against measurement."], "values": {"unscreened_plasma_energy_of_free_electrons_eV": 5.16, "least_unscreened_plasma_energy_over_polarisations_eV": 3.81, "polarisation_of_plasmon_and_onset": "across c", "lowest_plasmon_eV": 16.52, "interband_onset_eV": null, "reflectance_percent": {"450 nm": 54, "550 nm": 57, "633 nm": 53, "650 nm": 52}, "permittivity_at_633_nm": {"ε1": 6.3, "ε2": 24}, "dip_in_reflectance": {"wavelength_nm": 660, "reflectance_percent": 52}, "interband_ε2": {"0.5 eV": 14, "0.75 eV": 15, "1 eV": 16, "1.25 eV": 22, "1.5 eV": 23, "2 eV": 24, "3 eV": 13, "5 eV": 8.4}, "colour_CIELAB": {"L*": 80, "a*": -4, "b*": 1, "C*": 4}, "sunlight_absorbed_by_an_opaque_piece_percent": 43, "daylight_through_a_10_nm_film_percent": 18, "width_of_hyperbolic_range_eV": 0.0, "absorption_of_a_small_sphere_in_water_um2_per_um3": {"400 to 700 nm": 14, "700 to 1350 nm": 5.6}, "mean_interband_ε2_from_800_to_2500_nm": 18}, "structure": {"cell": {"a": 4.228, "c": 6.721}, "sites": [["Sc", "1a", 0, 0, 0], ["Pt", "1b", 0, 0, 0.5], ["Al", "1c", 0.5, 0.5, 0], ["Al", "4i", 0, 0.5, 0.2912]], "relaxed_in": "r²SCAN", "starting_structure": "a calculated one from the Alexandria database"}, "ground_state": {"method": "r²SCAN", "program": "dft", "energy_above_hull_meV_per_atom": 37, "magnetic_order": "none"}, "notes_on_the_results": {"notes": ["The free electrons' plasma energy is 5.16 eV (5.7 across c and 3.8 along c). The plasmon is given for light polarised across c, where the crystal conducts best. That polarisation's ε₁ first rises through zero at 1.15 eV, but with an ε₂ of 19 that is too damped to count as a plasmon. The lowest zero that is sharp, or has little loss, is the plasmon at 16.52 eV.", "Up to 8 eV, the mean ε₂ of the transitions between bands has local peaks of 25 at 2.2 eV and 16 at 4.3 eV. For light polarised across c, the ε₂ of the transitions between bands is already over 1 at 0.3 eV, the lowest energy that is looked at, so no onset is given. A clear window, in which it stays under 1 just above the plasmon, is looked for only where the plasmon lies under 5 eV.", "At 633 nm, depending on the polarisation, it reflects 51% across c and 56% along c, a contrast of 5 points.", "The absorption of a small sphere of it in water has no strong, clear peak between 0.5 and 5 eV, but rises to 59 μm² per μm³ by 5 eV. The sphere's plasmon needs ε₁ near −3.5 and a small ε₂.", "From 3.47 eV to 4.22 eV, ε₁ is negative for one polarisation and positive for another, and that is the widest of several such stretches. But to count as hyperbolic it has to be larger in size than ε₂ in both, and no such range is 0.05 eV wide. Within that stretch it comes nearest at 3.88 eV, where ε is 3.6 + 12i across c and −5.3 + 14i along c."]}, "run_times": {"this_property": ["r²SCAN single point with independent-particle optics (7 atoms, 500 k-points, 47 empty bands, k·p interpolation between the k-points): 3.5 min on 4 vCPUs (AMD EPYC)."]}}